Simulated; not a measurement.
{"formula": "NiPdBi2", "space_group": "P-3m1", "property": "relaxed structure and formation energy", "method": {"name": "r²SCAN", "program": "dft", "known_error": "On compounds other than oxides and halides in our tests, it missed measured formation enthalpies by 0.06 eV per atom and volumes by 1.6% on average. Its competing phases and elements may have used any of our builds. Put on one zero, their energies agreed within 0.13 meV per atom in nine of ten, but about one magnetic run in fifty ended in another state."}, "notes": ["A learned potential took the relaxation's first steps, and DFT finished it. No distortion of lower symmetry was looked for, except any that an order of spins or orbitals brings, so the crystal may be unstable against one.", "The values with spin–orbit coupling rest on a further run, with no atom moved. All the others leave it out. In our tests on four compounds of Pb, formation energies lay 0.12 eV per atom below measured enthalpies on average without the coupling, and 0.03 below with it.", "The hull is built from a list of measured and predicted phases of these elements, in the same method. Most of those were relaxed by a learned potential and then loosely by DFT, which in a few left the potential's cell as it was.", "In our tests the cohesive energies of 22 transition metals missed by 0.4 eV per atom on average, and a compound carries its elements' errors in proportion.", "Without spin–orbit coupling, which lowers free atoms of Tl, Pb, Bi and Po, the cohesive energy is too high.", "The states at the Fermi level are averaged over about 0.1 eV.", "Our list of phases has no other structure of this formula, so none was compared."], "values": {"formation_energy_eV_per_atom": -0.13, "energy_above_hull_meV_per_atom": 30, "cohesive_energy_eV_per_atom": 3.46, "band_gap_eV": 0.0, "states_at_fermi_level_per_eV_per_atom": 0.57, "unenhanced_sommerfeld_coefficient_mJ_per_K2_per_mol_of_atoms": 1.34, "density_g_per_cm3": 11.56, "volume_Å3_per_atom": 20.94, "magnetic_order": "none", "formation_energy_with_spin_orbit_eV_per_atom": -0.07, "band_gap_with_spin_orbit_eV": 0.0, "states_at_fermi_level_with_spin_orbit_per_eV_per_atom": 0.63, "dimensions_of_bonding": 3, "is_polar": false, "nearest_neighbours_Å": {"Ni–Bi": 2.73, "Ni–Pd": 2.76}, "neighbours": {"Ni": "6 Bi at 2.73 Å and 2 Pd at 2.76 Å", "Pd": "2 Ni at 2.76 Å and 6 Bi at 2.84 Å", "Bi": "3 Ni at 2.73 Å and 3 Pd at 2.84 Å"}, "shortest_distances_of_other_pairs_Å": {"Bi–Bi": 3.5}, "lowest_mixture_of_other_formulas": [{"formula": "PdBi2", "space_group": "Fm-3m", "share_of_atoms": 0.75, "formation_energy_eV_per_atom": -0.214, "structure_is_from": "Alexandria"}, {"formula": "Ni", "share_of_atoms": 0.25}], "energy_above_that_mixture_meV_per_atom": 30}, "structure": {"cell": {"a": 4.187, "c": 5.517}, "sites": [["Ni", "1a", 0, 0, 0], ["Pd", "1b", 0, 0, 0.5], ["Bi", "2d", "1/3", "2/3", 0.2295]], "relaxed_in": "r²SCAN", "before_relaxation": {"source": "a guess, made by putting other elements into another crystal's structure, and relaxing or resizing it with learned potentials", "space_group": "P-3m1", "cell": {"a": 4.214, "c": 5.444}, "sites": [["Ni", "1a", 0, 0, 0], ["Pd", "1b", 0, 0, 0.5], ["Bi", "2d", "1/3", "2/3", 0.23]]}}, "notes_on_the_results": {"notes": ["The formation energy is relative to ferromagnetic fcc Ni, fcc Pd (ferromagnetic in r²SCAN, unlike the real metal; the moments lower that metal by about 10 meV per Pd atom) and rhombohedral Bi.", "The PdBi₂ in the mixture lies 18 meV per atom below a measured form, which is in space group C2/m (COD 9012855).", "The relaxed crystal is itself among the listed phases, one built by analogy with a form of PdPtBi₂.", "No lower state came from starting with parallel or opposed spins."]}, "run_times": {"relaxation_and_ground_state": ["The learned potential PET-OMat, first guess at the structure, which DFT may not use (4 atoms): 12 s on 4 vCPUs (AMD EPYC).", "r²SCAN single point, 8 runs: from 6 s (4 atoms, 525 k-points, light settings) to 13 s (4 atoms, 525 k-points, spin-polarised, light settings) on 4 vCPUs (AMD EPYC), summing to 72 s.", "r²SCAN single point, 2 runs (8 atoms, 288 k-points, spin-polarised, light settings): 11 to 15 s each on 16 vCPUs (AMD EPYC).", "r²SCAN relaxation (4 atoms, 525 k-points, 5 steps): 17 s on 4 vCPUs (AMD EPYC).", "r²SCAN relaxation (4 atoms, 2,916 k-points, 4 steps): 12 s on 16 vCPUs (AMD EPYC).", "r²SCAN single point with band energies (4 atoms, 700 k-points, bands at 304 k-points): 11 s on 4 vCPUs (AMD EPYC).", "r²SCAN single point with density of states (4 atoms, 2,112 k-points): 17 s on 4 vCPUs (AMD EPYC).", "r²SCAN+SOC single point with density of states (4 atoms, 2,112 k-points): 22 s on 16 vCPUs (AMD EPYC).", "Together these used 25 vCPU-minutes."]}}